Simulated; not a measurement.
{"formula": "OsS2", "space_group": "Pa-3", "property": "refractive index and optical absorption", "method": {"name": "r²SCAN by independent particles, moved to HSE06's gap, without excitons, local fields, phonons or spin–orbit coupling", "program": "dft", "known_error": "In our test on pyrite, in which so large a shift was set by d levels, this method put the edge of absorption over 1 eV too high."}, "notes": ["The onsets share the error of HSE06's gap. In our tests on 13 compounds of Ru, Rh or Os without moments, to which it gave under 2.3 eV, HSE06's gap was always wider than the measured one, by 0.35 eV on average.", "The remaining notes are on the crystal's structure and ground state.", "The ground state's two gaps alone don't show whether spin–orbit coupling has inverted the bands."], "caution": "Some of these results are doubtful; see the notes after them.", "values": {"refractive_index_at_long_wavelengths": 3.59, "electronic_permittivity": 12.9, "refractive_index_at_589_nm": 3.96, "abbe_number": null, "onset_of_direct_absorption_at_1_per_μm_eV": 1.61, "onset_above_band_gap_eV": 0.84, "onset_of_direct_absorption_at_10_per_μm_eV": 2.83, "direct_absorption_at_589_nm_per_μm": 1.3, "efficiency_of_an_ideal_solar_cell_0.5_μm_thick_by_direct_absorption_percent": 10.2}, "structure": {"cell": {"a": 5.638}, "sites": [["Os", "4a", 0, 0, 0], ["S", "8c", 0.385, 0.385, 0.385]], "relaxed_in": "r²SCAN", "starting_structure": "a measured one from the Crystallography Open Database"}, "ground_state": {"method": "r²SCAN", "program": "dft", "energy_above_hull_meV_per_atom": 0, "magnetic_order": "none"}, "notes_on_the_results": {"notes": ["The shift to HSE06's gap, of 0.72 eV, is probably set by d or f levels. It would then be false for the other transitions, and this spectrum far from the real one.", "Every transition is moved up by 0.72 eV, which makes the least direct gap 1.15 eV, as in HSE06. The band gap in HSE06 is 0.77 eV, and without phonons nothing is absorbed between the two.", "The transition across r²SCAN's least direct gap, at Γ, is forbidden or nearly so: its Kane energy 2|p|²/m is under 0.01 eV. The first transition at that point whose mean Kane energy is 1 eV or more lies 1.66 eV higher.", "Direct absorption that is under 1 per μm, but can still matter in a thick piece, begins at the least direct gap of 1.15 eV.", "Up to 8 eV, the mean ε₂, smoothed, has peaks of 17 at 3.9 eV and 20 at 4.6 eV.", "Light of 589 nm lies above the direct gap, so the index there is the real part of a complex one, which we haven't tested and which can change fast with the wavelength. The index rises by 0.3960 from 656 to 486 nm, for an Abbe number of 7.5, which doesn't count, since the crystal absorbs at or near those wavelengths.", "Sunlight (AM1.5G) offers 56.1 mA/cm² above the band gap of 0.77 eV, of which a film 500 nm thick on a mirror, with no reflection at its front, absorbs 23.7. With only the radiative loss of a perfect absorber with that gap, a film's efficiency would be 10.2%. That counts only direct absorption. With so indirect a gap a real film also absorbs with a phonon's help, as silicon does, and could be far more efficient. That is as uncertain as the absorption near the edge.", "The shift exceeds the gap that it corrects, so the strength of the absorption near the edge is uncertain. If p, d or f levels of Os form a band edge, spin–orbit coupling mixes them, which can brighten a weak or forbidden transition, though not one that parity forbids.", "Spin–orbit coupling, which is left out, narrows the least direct gap by 0.40 eV, and may move the onsets by as much. The absorption at 589 nm could then be much stronger. A solar cell's efficiency could be far from this one.", "The remaining notes are on the crystal's structure and ground state.", "Learned potentials relaxed some other structures of this formula and put them higher, and DFT didn't calculate them, so one may still be lower.", "In r²SCAN, a gap as narrow as this crystal's is often half the real one, or less."]}, "run_times": {"this_property": ["HSE06 single point with band energies (12 atoms, 5×5×5 k-mesh, bands at 1 k-point): 24 s on 16 vCPUs (Intel Xeon).", "HSE06 single point (12 atoms, 5×5×5 k-mesh): 35 s on 16 vCPUs (Intel Xeon).", "r²SCAN single point with independent-particle optics, 2 runs (12 atoms, 250 k-points): 8 s (1 k-point for the optics, 35 empty bands) and 81 s (59 empty bands) on 4 vCPUs (AMD EPYC).", "Together these used 22 vCPU-minutes."]}}